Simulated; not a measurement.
{"formula": "Zr2RuPdBi2", "space_group": "I-42d", "property": "Bader charges", "method": {"name": "r²SCAN, with Bader's analysis of the density", "program": "our DFT code", "known_error": "In our tests on over 100 crystals, our DFT code's and VASP's mean charges of an element differed by 0.01 e in the median, and by about 0.3 e at most, in perchlorates, where our DFT code's match a calculation with all the electrons."}, "notes": ["A Bader charge is not an oxidation state: in a salt it's usually smaller, and in an alloy it also counts how the atoms share the space.", "Our own script averages the atoms' charges, and gives any maximum of the density on a bond between two like atoms of a non-metal or metalloid to those atoms.", "The values leave out spin–orbit coupling."], "caution": "The crystal's structure or ground state is in some doubt; see the notes after the results.", "values": {"mean_charges_e": {"Zr": 1.57, "Ru": -1.27, "Pd": -1.18, "Bi": -0.34}, "mean_basin_volumes_Å3": {"Zr": 16.0, "Ru": 22.8, "Pd": 22.5, "Bi": 28.2}}, "structure": {"cell": {"a": 6.45, "c": 12.856}, "sites": [["Zr", "8d", 0.2405, 0.25, 0.125], ["Ru", "4a", 0, 0, 0], ["Pd", "4b", 0, 0, 0.5], ["Bi", "8d", 0.7521, 0.25, 0.125]], "relaxed_in": "r²SCAN", "starting_structure": "a calculated one from the Open Quantum Materials Database"}, "ground_state": {"method": "r²SCAN", "program": "our DFT code", "energy_above_hull_meV_per_atom": 0, "magnetic_order": "none"}, "notes_on_the_results": {"notes": ["The remaining notes are on the crystal's structure and ground state.", "Spin–orbit coupling narrows the gap in r²SCAN little, if at all. In our tests on such compounds of Pb, Bi or Po, that gap was typically 20 to 30% narrower than HSE06's, which may itself be too wide."]}, "run_times": {"this_property": ["Our DFT code, r²SCAN single point with Bader charges (12 atoms, 147 k-points): 41 s on 4 vCPUs (AMD EPYC)."]}}